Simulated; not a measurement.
{"material": "amorphous SiO₂/largely crystalline HfO₂ with an oxide layer of 75% Dy and 25% Sc", "family": "dipole layers between amorphous silica and largely crystalline hafnia", "design": {"dopant": "Sc", "codopant": "Dy", "share": 75}, "added_cations_1e14_per_cm2": {"Dy": 5.44, "Sc": 1.81}, "method": "Learned potentials made this structure. NEP89 quenched the two films, and PET-MAD relaxed them, and then, with every mass set to 25 u, melted the middle of the stack at 5000 K, held it at 3200 K for 4.5 ps, cooled it to 1400 K in 9 ps and then to 100 K, and relaxed it. r²SCAN in our DFT code at 500 eV (PAW, Γ point, dipole correction) then relaxed it for up to 12 steps, towards 0.12 eV/Å. Atoms tagged 0 stayed where the potentials put them, and those tagged 2 moved as one body. The undoped stacks' and crystalline oxides' values were calculated beforehand in our DFT code, with the same PAW files. A threshold shift is the vacuum step of a blank, which is the same stack with a layer of HfO₂, less this stack's. The learned potential is poor for open 4f shells, so it melted Y in place of Dy, and only the DFT relaxation tells the two apart. There Dy is trivalent, with its 4f electrons held in the core, so their levels are left out of the gap.", "check_against_measurements": "This method missed its check: for six elements, differences between mean shifts were 0.32 V off, where 0.25 was allowed and predicting no change gives 0.44. That supports a large change's direction, and not its size. The other quantities are unchecked. Measured with Dy alone, in other stacks: about −0.25 V from a 1 nm cap, of which an unknown share reached the interface (Van Elshocht et al., Journal of Vacuum Science and Technology B 27, 209, 2009). Measured with Sc alone, in other stacks: −0.05 V for a whole film of its oxide, with fixed charge taken out (Adachi et al., ECS Transactions 11(4), 157, 2007).", "limits": "There is no silicon channel, gate metal or fixed charge, and the layer was put at the interface by hand. The potentials have no explicit long-range electrostatics. PET-MAD's energies favour large dipoles more than r²SCAN's do, so it probably exaggerates differences between layers. The slab's free faces can set its gap. The melt's height is fixed by an assumed volume for each oxide, which the added thickness mostly repeats.", "note": "This is one small glass. Its step scatters from glass to glass by 0.6 to 1.2 V, depending on the layer, so only the mean of many is a prediction. A state's shares are as our DFT code divides it among the atoms, and another division would give other shares.", "caution": "Some of these results are doubtful; see the notes after them.", "zero_of_the_shifts": "The blank only adds HfO₂ to HfO₂, which should shift nothing, yet its vacuum step lies 0.26 ± 0.05 V from that of the stack with no layer, for an unknown cause. So the zero of these shifts is unsure by about that much, and those from the blank were mostly more negative than the measured ones.", "threshold_shift_of_all_cells_V": {"mean": -0.432, "standard_error": 0.078, "cells": 127, "mean_from_the_stack_with_no_layer": -0.169}, "r2SCAN": {"vacuum_step_hafnia_less_silica_eV": -1.436, "slab_gap_eV": 4.273, "highest_filled_state_shares": {"O": 0.94, "Si": 0.02, "Hf": 0.02, "Dy": 0.01, "Sc": 0.02}, "lowest_empty_state_shares": {"O": 0.39, "Si": 0.0, "Hf": 0.6, "Dy": 0.0, "Sc": 0.01}, "threshold_shift_V": -0.393, "largest_force_left_eV_per_angstrom": 0.067, "dopants": {"Dy": {"effective_coordination_number": 4.85, "oxygen_bond_angstrom": 2.244, "share_of_its_oxygens_on_Si": 0.48, "share_of_its_oxygens_on_Hf": 0.52}, "Sc": {"effective_coordination_number": 5.28, "oxygen_bond_angstrom": 2.113, "share_of_its_oxygens_on_Si": 0.27, "share_of_its_oxygens_on_Hf": 0.82}}, "Si_O_Si_bridges": 40, "oxygens_on_one_Si": 16, "O_O_bonds": 0}, "structure_from_the_learned_potentials": {"cell_angstrom": [10.5, 10.5, 29.0], "elements": "O O Si O O Si O O O O Si Si O Si O O Si Si Si O Si O O O Si Si O O O O Si Si O O O O Si O O O O O Si O Si Si O Si O O O O Si O O O O O O O O Si O Si Si Si O O Si O O O O O Hf O O O O O O Hf Hf Hf Hf O Hf Hf O O O O O O O Hf O Hf O O O O O O Hf O Hf Hf O O Hf O Hf O O O O O Hf Hf Hf O O Hf O O O Hf O O O Hf Hf O O Hf O O O O Hf Hf O O O Dy O O Sc Dy Dy O Sc O O O Dy O Dy Dy O O O O", "tags": "10011100110111100111001010010100011010000001010000110001011001111111010121122121211112211111222221211221122211222122111111112222111221221211222211111111111111111111", "positions_angstrom": [[0.743, 10.083, 15.313], [4.109, 6.675, 7.49], [1.584, 4.051, 8.013], [8.548, 9.808, 12.521], [6.881, 4.534, 11.244], [1.574, 3.289, 13.499], [2.352, 7.379, 5.737], [8.678, 5.124, 7.63], [4.678, 0.299, 10.787], [8.79, 3.384, 9.685], [1.629, 8.667, 6.457], [7.999, 4.806, 12.442], [2.781, 8.488, 15.336], [1.96, 8.574, 9.691], [9.08, 3.553, 12.191], [1.655, 8.47, 8.083], [7.398, 9.168, 8.546], [4.052, 8.036, 16.215], [8.38, 0.163, 11.163], [3.314, 0.321, 13.2], [3.836, 0.393, 6.315], [2.869, 3.189, 7.545], [4.794, 8.703, 12.279], [0.127, 3.354, 7.849], [3.986, 7.459, 11.524], [7.943, 5.652, 6.266], [7.91, 9.407, 5.446], [0.875, 7.967, 10.702], [6.96, 10.434, 7.626], [3.422, 7.866, 10.06], [5.672, 6.67, 7.91], [6.789, 10.482, 6.005], [5.194, 10.15, 5.765], [2.308, 10.171, 9.819], [0.974, 4.66, 14.176], [5.534, 3.272, 6.671], [1.121, 8.496, 15.446], [0.074, 8.82, 5.969], [6.182, 8.06, 8.605], [6.534, 6.389, 6.578], [7.602, 4.289, 5.394], [2.514, 9.981, 6.063], [3.943, 3.288, 6.316], [5.913, 0.159, 13.429], [9.007, 8.393, 6.172], [4.624, 10.375, 12.422], [3.984, 0.674, 7.92], [2.973, 6.073, 6.484], [8.116, 2.613, 7.297], [3.692, 1.853, 5.561], [3.066, 2.123, 10.007], [1.821, 4.379, 9.587], [9.042, 3.619, 8.145], [3.614, 4.779, 5.661], [7.008, 1.477, 5.361], [5.418, 6.61, 11.253], [8.846, 6.849, 5.619], [1.992, 3.634, 11.968], [7.447, 1.533, 11.236], [8.65, 8.45, 7.77], [5.913, 5.393, 8.878], [3.567, 0.653, 9.583], [9.725, 1.121, 10.912], [8.776, 2.498, 11.006], [2.822, 3.586, 10.588], [5.618, 5.16, 10.483], [0.426, 7.692, 14.267], [4.262, 4.327, 10.685], [7.038, 2.917, 6.131], [7.814, 9.588, 10.063], [1.665, 5.462, 7.235], [5.193, 9.237, 16.122], [0.471, 5.989, 23.633], [5.112, 1.914, 15.99], [0.115, 2.398, 18.006], [8.111, 7.73, 21.624], [5.39, 0.735, 21.819], [9.009, 3.757, 17.778], [8.155, 2.479, 23.579], [1.436, 9.398, 19.711], [0.465, 2.489, 23.638], [2.637, 7.809, 19.585], [10.443, 9.558, 18.319], [5.166, 5.773, 18.06], [5.12, 2.4, 18.028], [0.464, 9.492, 23.639], [6.863, 4.23, 23.206], [7.734, 7.613, 19.562], [6.347, 7.651, 17.848], [4.038, 9.528, 20.002], [3.992, 6.094, 19.765], [6.657, 2.457, 19.477], [8.111, 4.228, 21.621], [8.155, 9.476, 23.584], [5.39, 4.235, 21.816], [1.613, 7.74, 23.21], [0.14, 0.737, 21.822], [2.58, 0.782, 19.502], [2.861, 7.746, 21.623], [1.254, 0.555, 17.934], [0.727, 8.031, 16.98], [8.111, 0.727, 21.626], [5.39, 7.738, 21.818], [6.747, 9.458, 19.717], [5.269, 9.584, 18.33], [0.138, 7.74, 21.823], [4.275, 2.486, 22.105], [6.861, 7.731, 23.209], [6.832, 7.422, 14.47], [7.988, 1.832, 15.122], [1.611, 0.74, 23.213], [8.16, 5.974, 23.579], [9.526, 2.484, 22.108], [3.986, 2.419, 19.861], [5.714, 2.483, 23.633], [2.906, 9.491, 23.584], [9.166, 5.933, 19.784], [9.268, 0.741, 17.972], [7.882, 4.109, 19.432], [7.652, 7.799, 16.166], [6.444, 0.558, 15.373], [0.965, 4.576, 17.644], [1.291, 6.466, 19.306], [7.9, 0.757, 19.474], [2.862, 4.238, 21.62], [2.912, 5.99, 23.574], [2.909, 2.493, 23.582], [9.528, 5.984, 22.107], [7.368, 4.616, 13.878], [8.939, 8.039, 18.016], [6.522, 0.613, 17.744], [9.524, 9.487, 22.11], [6.86, 0.73, 23.21], [3.926, 0.663, 17.983], [5.718, 5.984, 23.63], [4.278, 5.987, 22.102], [6.65, 5.832, 19.561], [0.14, 4.235, 21.822], [3.791, 4.149, 17.69], [9.279, 9.572, 20.013], [1.616, 4.238, 23.208], [4.274, 9.487, 22.109], [5.713, 9.483, 23.637], [2.861, 0.744, 21.627], [8.683, 6.276, 12.221], [7.129, 7.952, 12.549], [0.734, 1.9, 13.683], [3.661, 8.191, 17.834], [2.111, 4.182, 15.994], [2.555, 0.992, 15.1], [7.833, 4.035, 15.826], [9.187, 2.462, 19.996], [10.186, 6.139, 17.916], [1.212, 2.473, 16.314], [2.908, 6.722, 12.413], [1.373, 2.476, 19.551], [9.56, 0.512, 14.258], [8.695, 6.083, 16.359], [0.755, 6.594, 12.474], [2.38, 4.414, 19.436], [6.373, 4.2, 17.57], [8.106, 9.668, 15.562], [2.916, 3.073, 14.442], [4.498, 6.488, 16.205]]}, "structure_after_r2SCAN": {"cell_angstrom": [10.5, 10.5, 29.0], "elements": "O O Si O O Si O O O O Si Si O Si O O Si Si Si O Si O O O Si Si O O O O Si Si O O O O Si O O O O O Si O Si Si O Si O O O O Si O O O O O O O O Si O Si Si Si O O Si O O O O O Hf O O O O O O Hf Hf Hf Hf O Hf Hf O O O O O O O Hf O Hf O O O O O O Hf O Hf Hf O O Hf O Hf O O O O O Hf Hf Hf O O Hf O O O Hf O O O Hf Hf O O Hf O O O O Hf Hf O O O Dy O O Sc Dy Dy O Sc O O O Dy O Dy Dy O O O O", "tags": "10011100110111100111001010010100011010000001010000110001011001111111010121122121211112211111222221211221122211222122111111112222111221221211222211111111111111111111", "positions_angstrom": [[0.743, 10.099, 15.173], [4.109, 6.675, 7.49], [1.584, 4.051, 8.013], [8.542, 9.823, 12.444], [6.878, 4.489, 11.136], [1.541, 3.291, 13.38], [2.352, 7.379, 5.737], [8.678, 5.124, 7.63], [4.663, 0.312, 10.694], [8.834, 3.428, 9.69], [1.629, 8.667, 6.457], [7.964, 4.852, 12.318], [2.724, 8.431, 14.997], [1.947, 8.575, 9.678], [9.035, 3.572, 12.194], [1.655, 8.47, 8.083], [7.398, 9.168, 8.546], [4.035, 8.079, 15.851], [8.372, 0.203, 11.114], [3.312, 0.322, 13.126], [3.836, 0.393, 6.315], [2.869, 3.189, 7.545], [4.781, 8.715, 12.182], [0.127, 3.354, 7.849], [3.965, 7.45, 11.492], [7.943, 5.652, 6.266], [7.91, 9.407, 5.446], [0.843, 7.964, 10.657], [6.96, 10.434, 7.626], [3.401, 7.862, 10.031], [5.672, 6.67, 7.91], [6.789, 10.482, 6.005], [5.194, 10.15, 5.765], [2.27, 10.173, 9.812], [0.955, 4.686, 14.027], [5.534, 3.272, 6.671], [1.092, 8.505, 15.199], [0.074, 8.82, 5.969], [6.182, 8.06, 8.605], [6.534, 6.389, 6.578], [7.602, 4.289, 5.394], [2.514, 9.981, 6.063], [3.943, 3.288, 6.316], [5.934, 0.225, 13.208], [9.007, 8.393, 6.172], [4.6, 10.387, 12.313], [3.984, 0.674, 7.92], [2.973, 6.073, 6.484], [8.116, 2.613, 7.297], [3.692, 1.853, 5.561], [2.985, 2.113, 9.964], [1.843, 4.436, 9.556], [9.042, 3.619, 8.145], [3.614, 4.779, 5.661], [7.008, 1.477, 5.361], [5.382, 6.582, 11.21], [8.846, 6.849, 5.619], [1.919, 3.673, 11.864], [7.429, 1.56, 11.136], [8.65, 8.45, 7.77], [5.913, 5.393, 8.878], [3.522, 0.654, 9.546], [9.725, 1.156, 10.92], [8.765, 2.526, 10.992], [2.806, 3.583, 10.538], [5.59, 5.13, 10.454], [0.307, 7.736, 14.053], [4.264, 4.264, 10.664], [7.038, 2.917, 6.131], [7.806, 9.588, 10.053], [1.665, 5.462, 7.235], [5.083, 9.359, 15.782], [0.378, 6.088, 23.257], [5.192, 2.079, 15.682], [0.051, 2.504, 17.699], [8.018, 7.829, 21.249], [5.297, 0.834, 21.444], [8.956, 3.87, 17.464], [8.062, 2.577, 23.203], [1.342, 9.474, 19.34], [0.372, 2.588, 23.262], [2.521, 7.879, 19.207], [10.368, 9.65, 17.941], [5.098, 5.902, 17.743], [5.07, 2.512, 17.701], [0.37, 9.591, 23.264], [6.77, 4.328, 22.83], [7.666, 7.725, 19.202], [6.304, 7.76, 17.49], [3.937, 9.641, 19.612], [3.912, 6.197, 19.424], [6.586, 2.544, 19.14], [8.018, 4.326, 21.245], [8.062, 9.574, 23.209], [5.297, 4.334, 21.44], [1.52, 7.839, 22.835], [0.047, 0.836, 21.446], [2.506, 0.865, 19.13], [2.768, 7.845, 21.248], [1.182, 0.653, 17.605], [0.749, 8.029, 16.74], [8.018, 0.826, 21.25], [5.297, 7.837, 21.442], [6.653, 9.544, 19.364], [5.181, 9.673, 17.973], [0.045, 7.838, 21.448], [4.182, 2.584, 21.73], [6.768, 7.829, 22.833], [6.788, 7.545, 14.177], [8.02, 1.892, 14.852], [1.518, 0.838, 22.838], [8.067, 6.073, 23.204], [9.433, 2.583, 21.732], [3.907, 2.494, 19.488], [5.621, 2.582, 23.257], [2.813, 9.59, 23.208], [9.077, 6.019, 19.439], [9.199, 0.847, 17.606], [7.793, 4.219, 19.089], [7.645, 7.845, 15.852], [6.469, 0.644, 15.117], [0.91, 4.653, 17.339], [1.209, 6.503, 19.033], [7.829, 0.847, 19.11], [2.769, 4.337, 21.244], [2.818, 6.089, 23.199], [2.816, 2.592, 23.206], [9.435, 6.083, 21.731], [7.234, 4.778, 13.707], [8.91, 8.101, 17.672], [6.448, 0.694, 17.426], [9.431, 9.586, 21.735], [6.767, 0.829, 22.835], [3.82, 0.772, 17.541], [5.625, 6.082, 23.254], [4.185, 6.085, 21.726], [6.566, 5.964, 19.235], [0.047, 4.333, 21.446], [3.737, 4.261, 17.359], [9.192, 9.67, 19.626], [1.523, 4.336, 22.833], [4.181, 9.586, 21.733], [5.62, 9.582, 23.261], [2.768, 0.843, 21.251], [8.672, 6.29, 12.022], [7.136, 7.983, 12.255], [0.726, 1.908, 13.542], [3.636, 8.202, 17.481], [2.146, 4.287, 15.763], [2.596, 1.041, 15.041], [7.715, 4.029, 15.573], [9.105, 2.555, 19.633], [10.107, 6.182, 17.592], [1.238, 2.565, 16.082], [2.884, 6.715, 12.374], [1.299, 2.559, 19.239], [9.59, 0.53, 14.076], [8.628, 6.108, 16.052], [0.719, 6.543, 12.338], [2.312, 4.496, 19.097], [6.312, 4.311, 17.31], [8.101, 9.744, 15.36], [2.918, 3.098, 14.264], [4.522, 6.546, 15.842]]}, "notes_on_the_results": {"known_limit": "Where our DFT code holds a lanthanide's 4f shell in the core, it uses pslibrary's PAW files with an added f projector. That projector was set by agreement with VASP, so a repeat in VASP isn't wholly independent. "}, "run_times": ["melt and quench of 2 cells with the learned potential PET-MAD, 64 runs (164 atoms): 2,870 to 5,125 s each on 4 vCPUs (AMD EPYC).", "r²SCAN relaxation in our DFT code, 128 runs (164 atoms): 122 to 1,159 s each on 16 vCPUs (AMD EPYC, Intel Xeon).", "HSE06 single point in our DFT code, 4 runs (164 atoms): 461 to 818 s each on 16 vCPUs (AMD EPYC, Intel Xeon)."]}